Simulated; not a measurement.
{"formula": "SrC2O4·H2O", "space_group": "P-1", "property": "band gap", "method": {"name": "HSE06, without phonons or spin–orbit coupling, but for the values that name the coupling", "program": "dft"}, "notes": ["Coordinates of k are in the reciprocal axes of the conventional cell."], "values": {"band_gap_eV": 5.33, "gap_type": "direct", "valence_top_at": "zone-boundary point k = (0.5, 0, 0.5)", "conduction_bottom_at": "zone-boundary point k = (0.5, 0, 0.5)", "least_direct_gap_eV": 5.33, "band_gap_with_spin_orbit_eV": 5.33}, "structure": {"cell": {"a": 6.501, "b": 6.518, "c": 6.522, "alpha": 77.93, "beta": 70.53, "gamma": 71.35}, "sites": [["Sr", "2i", 0.192, 0.1885, 0.4804], ["H", "2i", 0.283, 0.3131, 0.9918], ["H", "2i", 0.3262, 0.513, 0.0543], ["C", "2i", 0.0647, 0.0637, 0.0331], ["C", "2i", 0.3954, 0.6032, 0.5032], ["O", "2i", 0.0716, 0.0261, 0.2275], ["O", "2i", 0.1515, 0.1946, 0.8856], ["O", "2i", 0.2151, 0.572, 0.502], ["O", "2i", 0.3538, 0.357, 0.0824], ["O", "2i", 0.425, 0.7826, 0.5094]], "relaxed_in": "r²SCAN", "starting_structure": "a calculated one from the Materials Cloud three-dimensional crystals database, as copied in the data set Massive Atomic Diversity"}, "ground_state": {"method": "r²SCAN", "program": "dft", "energy_above_hull_meV_per_atom": 56, "band_gap_eV": 4.01, "magnetic_order": "none"}, "notes_on_the_results": {"notes": ["Spin–orbit coupling doesn't change the gap in r²SCAN on this structure, and so is taken not to change HSE06's."], "on_the_method": {"known_error": "In our tests on crystals other than halides to which it gave 4 to 6 eV, HSE06 missed 14 measured band gaps by 0.4 eV on average, nearly always too narrow, and 28 edges of absorption by as much, either way."}}, "run_times": {"this_property": ["HSE06 single point with band energies (20 atoms, 3×3×3 k-mesh, bands at 8 k-points): 17 s on 16 vCPUs (AMD EPYC).", "r²SCAN+SOC single point with band energies (20 atoms, 36 k-points, with a search for the band edges over many further k-points): 15 s on 16 vCPUs (AMD EPYC).", "Together these used 8.5 vCPU-minutes.", "Of these, the runs added for a study of the band edges with spin–orbit coupling (methods run: r²SCAN+SOC) used 4.0 vCPU-minutes.", "A calculation may also rest on runs that weren't added for it."]}}